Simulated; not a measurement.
{"formula": "PtSi", "space_group": "Pnma", "property": "dilute substitutional solute", "of": {"solute": "Zn"}, "method": {"name": "r²SCAN supercell, relaxed in a fixed cell and corrected for its strain", "program": "dft", "known_error": "In pure non-magnetic metals, plain r²SCAN missed 22 measured heats of solution by 0.13 eV on average and up to 0.5, 32 changes of volume by 0.6 Å³ and up to 3.8, with transition metals' the worst, and 18 bindings with a vacancy by 0.07 eV and up to 0.2, and all three heats at saturation were 0.3 to 0.7 eV too high; no compound was checked."}, "notes": ["One atom of Zn took the place of one of Si or Pt in a supercell of 64 atoms that repeats every 10.9 Å, and the atoms were relaxed in the fixed cell. Each of two unlike sites was calculated.", "No site between the atoms was calculated. Each relaxation kept its starting symmetry, so a lower form with less would have been missed. Zero-point motion and the entropy of vibrations are left out.", "The values leave out spin–orbit coupling."], "structure": {"cell": {"a": 5.616, "b": 3.61, "c": 5.95}, "sites": [["Pt", "4c", 0.0069, 0.25, 0.1938], ["Si", "4c", 0.3223, 0.25, 0.9176]], "relaxed_in": "r²SCAN", "starting_structure": "a measured one from the Crystallography Open Database"}, "values": {"replaces": "Si", "heat_of_solution_from_its_element_eV": -1.05, "chemical_potential_of_the_replaced_atom_for_that_heat_from_its_element_eV": -0.44, "heat_of_solution_at_saturation_eV": -0.51, "change_of_volume_Å3_per_solute_atom": -0.8}, "ground_state": {"method": "r²SCAN", "program": "dft", "energy_above_hull_meV_per_atom": 0, "magnetic_order": "none"}, "notes_on_the_results": {"notes": ["Its heat of solution on Si is −1.05 eV, counted from hcp Zn (space group P6_3/mmc), so dissolving it gives off heat. That is for the growth of the host that favours the solute most, with a chemical potential, counted from the element at 0 K, of −0.44 eV for Si, in equilibrium with solid Pt₆Si₅ from the Materials Project. It would be 1.04 eV on Pt, in the growth that favours each. At saturation the heat on Si is −0.51 eV, with chemical potentials, counted from the elements at 0 K, of −0.54 eV for Zn and −0.44 eV for Si, in equilibrium with solid Pt₄ZnSi₃ (structure by analogy). With little or no cost even then, it may dissolve far beyond the dilute limit, or form a compound that isn't listed.", "Relaxing moves the nearest atoms: 6 Pt by 0.03 to 0.15 Å outwards; 2 Si by 0.07 Å inwards on average. By the cell's stress and the host's bulk modulus, each atom of Zn would shrink the crystal by 0.8 Å³, or 5% of a mean atom's volume. No moment was put on the solute."]}, "run_times": {"this_property": ["Choice of a supercell: 3 s on 16 vCPUs (Intel Xeon).", "r²SCAN single point, 3 runs (8 atoms, 1,152 k-points): 19 to 21 s each on 4 vCPUs (AMD EPYC), summing to 59 s.", "r²SCAN single point, 4 runs (64 atoms): from 56 s (16 k-points, spin-polarised) to 2.5 min (144 k-points) on 16 vCPUs (AMD EPYC), summing to 6.9 min.", "r²SCAN relaxation in a fixed cell, 4 runs (64 atoms, 16 k-points): from 34 s (4 steps) to 52 s (6 steps) on 16 vCPUs (AMD EPYC), summing to 2.9 min.", "Together these used 2.7 vCPU-hours.", "Its runs, timed or not, include those on the perfect crystal, but not any shared ones behind its elements' energies and its competing phases."]}}